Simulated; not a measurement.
{"formula": "ThAuSi", "space_group": "P-6m2", "property": "Bader charges", "method": {"name": "r²SCAN, with Bader's analysis of the density", "program": "our DFT code", "known_error": "In our tests on over 100 crystals, our DFT code's and VASP's mean charges of an element differed by 0.01 e in the median, and by about 0.3 e at most, in perchlorates, where our DFT code's match a calculation with all the electrons."}, "notes": ["A Bader charge is not an oxidation state: in a salt it's usually smaller, and in an alloy it also counts how the atoms share the space.", "Our own script averages the atoms' charges, and gives any maximum of the density on a bond between two like atoms of a non-metal or metalloid to those atoms.", "Electrons between the atoms, as in an electride, count as an atom's unless the density has a maximum there.", "The values leave out spin–orbit coupling."], "values": {"mean_charges_e": {"Th": 1.92, "Au": -1.68, "Si": -0.24}, "mean_basin_volumes_Å3": {"Th": 22.6, "Au": 25.8, "Si": 18.4}}, "structure": {"cell": {"a": 4.285, "c": 4.202}, "sites": [["Th", "1a", 0, 0, 0], ["Au", "1d", "1/3", "2/3", 0.5], ["Si", "1f", "2/3", "1/3", 0.5]], "relaxed_in": "r²SCAN", "starting_structure": "a measured one from the Crystallography Open Database"}, "ground_state": {"method": "r²SCAN", "program": "our DFT code", "energy_above_hull_meV_per_atom": 0, "magnetic_order": "none"}, "run_times": {"this_property": ["Our DFT code, r²SCAN single point with Bader charges (3 atoms, 16×16×16 k-mesh): 17 s on 4 vCPUs (AMD EPYC)."]}}